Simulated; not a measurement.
{"formula": "MgPt2", "space_group": "Pnma", "property": "electric field gradients and quadrupole couplings", "method": {"name": "r²SCAN", "program": "dft", "known_error": "These runs use's own PAW data, which differ from the ground state's."}, "notes": ["The gradients are for atoms at rest. Vzz is the tensor's principal value of largest size. A coupling is the size of eQVzz/h, for the isotope's tabulated quadrupole moment Q (Stone, IAEA, INDC(NDS)-0833, 2021). A site's number counts its element's sites in the structure's order.", "Spin–orbit coupling is left out, which can move the gradients at and beside Pt. In our tests it moved some heavy elements' by next to nothing, and Bi's in Bi₂Se₃ by over half."], "caution": "Some of these results are doubtful; see the notes after them.", "values": {"sites": {"Mg": {"Vzz_1e21_V_per_m2": -0.68, "asymmetry": 0.43, "isotope": "25Mg", "quadrupole_coupling_size_MHz": 3.28, "highest_NQR_line_MHz": 0.95}, "Pt1": {"Vzz_1e21_V_per_m2": -12.4, "asymmetry": 0.16, "Vzz_axis": "at 77° to its shortest bond (to Mg)"}, "Pt2": {"Vzz_1e21_V_per_m2": 14.5, "asymmetry": 0.28, "Vzz_axis": "at 35° to its shortest bond (to Mg)"}}}, "structure": {"cell": {"a": 5.54, "b": 3.985, "c": 8.35}, "sites": [["Mg", "4c", 0.14, 0.25, 0.0942], ["Pt", "4c", 0.1118, 0.25, 0.7587], ["Pt", "4c", 0.1285, 0.25, 0.4207]], "relaxed_in": "r²SCAN", "starting_structure": "a calculated one from the Alexandria database"}, "ground_state": {"method": "r²SCAN", "program": "dft", "energy_above_hull_meV_per_atom": 18, "magnetic_order": "none"}, "notes_on_the_results": {"notes": ["By Löwdin's projections in the DFT code, Pt1's d orbitals hold 9.22 electrons, and dxy + dx²−y² − (dxz + dyz)/2 − dz² is +0.12, with z along the axis of Vzz; Pt2's d orbitals hold 9.22 electrons, and dxy + dx²−y² − (dxz + dyz)/2 − dz² is −0.11, with z along the axis of Vzz. These counts move charge from anions to cations, so they compare only between sites with like neighbours, and to about 0.03 electron. A positive imbalance makes Vzz more positive, but uneven p orbitals, which aren't counted, often outweigh it.", "The gradient at Pt1 and Pt2 is what is left of large parts that cancel.", "At Mg, a coarser mesh of k-points may change the gradient by up to a quarter, or by 0.04 × 10²¹ V/m² where it is small.", "We haven't compared a gradient at Pt1 and Pt2 with measurement, so the known error doesn't cover it.", "The remaining notes are on the crystal's structure and ground state.", "Another structure of this formula, one from Alexandria in space group I4_1/amd, lies 18 meV per atom below the crystal."]}, "run_times": {"this_property": ["r²SCAN single point with electric field gradients (12 atoms, 960 k-points): 47 s on 4 vCPUs (Intel Xeon).", "r²SCAN single point with electric field gradients on a coarser k-mesh as a check (12 atoms, 500 k-points): 60 s on 4 vCPUs (Intel Xeon).", "r²SCAN single point (12 atoms, 500 k-points): 19 s on 16 vCPUs (Intel Xeon).", "Together these used 12 vCPU-minutes."]}}